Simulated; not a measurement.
{"formula": "Ni5SnO4(BO3)2", "space_group": "Pnma", "property": "effective masses", "method": {"name": "r²SCAN+U without spin–orbit coupling or phonons, as the bare bands' conductivity masses, averaged over each edge's carriers at 300 K", "program": "The DFT code and BoltzTraP2 26.3.1"}, "notes": ["A carrier's mass is the harmonic mean over directions.", "The distance to the next band is the least at one k-point, among the states within 0.1 eV of the edge.", "The moments are held in their order, which a real crystal may have lost at 300 K. Another order, even of nearly the same energy, can halve or double a heavy mass.", "The calculated cell is nearly 2 copies of a smaller one. That folds the bands, so the next band can be the same one, brought from another wavevector.", "These masses can depend strongly on the U, and with the same U two codes differed by a quarter in one of our tests. Real carriers in such a crystal may hop as small polarons, which are left out.", "The remaining notes are on the crystal's structure and ground state.", "In our tests on oxides of divalent Mn or Ni, the gap in r²SCAN with a U was mostly too narrow, by up to 1.8 eV.", "r²SCAN+U can choose the wrong magnetic order, or give one to a crystal that really has none."], "caution": "Some of these results are doubtful; see the notes after them.", "values": {"electron_mass_mₑ": 0.5, "electron_masses_by_direction_mₑ": {"along b": 0.45, "along a": 0.52, "along c": 0.55}, "electron_density_of_states_mass_mₑ": 0.48, "effective_density_of_conduction_states_at_300_K_per_cm3": 8.2e+18, "distance_to_the_next_conduction_band_of_its_spin_eV": 0.21, "hole_mass_mₑ": 3.9, "hole_masses_by_direction_mₑ": {"along b": 2.8, "along c": 2.9, "along a": 18}, "hole_density_of_states_mass_mₑ": 3.9, "effective_density_of_valence_states_at_300_K_per_cm3": 2e+20, "distance_to_the_next_valence_band_of_its_spin_eV": 0.01}, "structure": {"cell": {"a": 9.315, "b": 6.114, "c": 12.294}, "sites": [["Ni", "4a", 0, 0, 0], ["Ni", "4c", 0.0091, 0.25, 0.499], ["Ni", "4c", 0.2601, 0.25, 0.386], ["Ni", "8d", 0.0024, 0.5046, 0.7176], ["Sn", "4c", 0.2404, 0.25, 0.8838], ["B", "4c", 0.2272, 0.25, 0.1423], ["B", "4c", 0.2773, 0.25, 0.6365], ["O", "4c", 0.1301, 0.25, 0.6411], ["O", "4c", 0.1505, 0.25, 0.0439], ["O", "4c", 0.151, 0.25, 0.2377], ["O", "4c", 0.3531, 0.25, 0.5409], ["O", "4c", 0.3535, 0.25, 0.7347], ["O", "4c", 0.3752, 0.25, 0.1409], ["O", "8d", 0.1045, 0.0006, 0.8568], ["O", "8d", 0.1114, 0.5101, 0.4221]], "relaxed_in": "r²SCAN+U (U = 2.4 eV on Ni)", "starting_structure": "a measured one from the Crystallography Open Database"}, "ground_state": {"method": "r²SCAN+U", "program": "dft", "energy_above_hull_meV_per_atom": 0, "magnetic_order": "antiferromagnetic"}, "notes_on_the_results": {"on_the_method": {"known_error": "We have no test on magnets or on bands as narrow as its holes', whose masses depend strongly on the functional and the U, and whose real carriers often hop as small polarons."}}, "run_times": {"this_property": ["r²SCAN+U single point with band energies, 12 runs (72 atoms, 60 k-points, spin-polarised): from 5.2 min (bands at 30 k-points) to 20 min (bands at 109 k-points) on 16 vCPUs, summing to 2.5 h.", "BoltzTraP2, band interpolation and Boltzmann transport (72 atoms, 30 bands, 478 irreducible k-points): 22 s on 4 vCPUs (AMD EPYC).", "Together these used 40 vCPU-hours."]}}